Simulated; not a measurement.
{"formula": "Fe2Pd9Sb", "space_group": "P4/mmm", "property": "magnetic ground state among collinear orders", "method": {"name": "r²SCAN", "program": "dft", "known_error": "On metals of V to Ni other than oxides and halides in our tests, it told rightly whether a magnet has a net moment or is an antiferromagnet in 82 of 96, made strong magnets' net moments 14% too large on average, and gave moments to 13 of 22 that have no magnetic order. Its competing phases and elements may have used any of our builds. Put on one zero, their energies agreed within 0.13 meV per atom in nine of ten, but about one magnetic run in fifty ended in another state."}, "notes": ["The moments are spins alone, and a site's is that within a sphere whose radius is about 0.4 of its atom's shortest bond.", "A label such as Pd2 counts that element's sites, in the structure's order.", "The values with spin–orbit coupling rest on a further run, with no atom moved and the spins started along c. All the others leave it out.", "r²SCAN puts the magnetic metals Cr, Fe and Co too low in energy beside many of their compounds, so one that has been made can seem unstable, most of all where that element is among its competing phases.", "Plain r²SCAN's moments in the antiferromagnetic metals that we tested were about right where the measured ones are large, but 1 to 2 μB too high where those are about 2 μB or less. Plain r²SCAN also gives moments, small or large, to many metals that have no magnetic order."], "caution": "Some of these results are doubtful; see the notes after them.", "values": {"magnetic_order": "antiferromagnetic", "kind_of_order_is_decided_in_this_method": true, "net_moment_μB_per_formula_unit": 0.0, "site_moments_μB": {"Fe": [3.62, -3.62], "Pd2": [0.36, -0.36], "Pd3": [0.31, -0.31], "Pd4": [0.19, -0.19]}, "with_spin_orbit": {"sizes_of_spin_moments_μB": {"Fe": 3.61, "Pd": {"from": 0.0, "to": 0.36}}}, "without_it_on_the_same_k_points": {"sizes_of_spin_moments_μB": {"Fe": 3.62, "Pd": {"from": 0.0, "to": 0.36}}}, "list_of_orders": [{"order": "the ground state's order (spins opposed in none of the Fe–Fe pairs at 3.75 Å, none at 3.92 Å and all at 7.96 Å)", "energy_meV_per_magnetic_atom": -9.0}, {"order": "parallel spins", "energy_meV_per_magnetic_atom": 0}, {"order": "spins opposed in all of the Fe–Fe pairs at 3.75 Å, none at 3.92 Å and all at 7.96 Å", "energy_meV_per_magnetic_atom": 13.6}, {"order": "spins opposed in none of the Fe–Fe pairs at 3.75 Å, half at 3.92 Å and all at 7.96 Å", "energy_meV_per_magnetic_atom": 29}]}, "structure": {"cell": {"a": 3.924, "c": 11.705}, "sites": [["Fe", "2g", 0, 0, 0.34], ["Pd", "1c", 0.5, 0.5, 0], ["Pd", "2e", 0, 0.5, 0.5], ["Pd", "2h", 0.5, 0.5, 0.3378], ["Pd", "4i", 0, 0.5, 0.1765], ["Sb", "1a", 0, 0, 0]], "relaxed_in": "r²SCAN", "starting_structure": "a calculated one from the Alexandria database"}, "ground_state": {"method": "r²SCAN", "program": "dft", "energy_above_hull_meV_per_atom": 26}, "notes_on_the_results": {"notes": ["By their coarse meshes of k-points, the list's energies can be several meV off.", "Spins are parallel out to 7.85 Å, and opposed in all of the Fe–Fe pairs at 7.96 Å and in none at 8.70 Å. The spins form (001) layers 3.8 to 8.0 Å apart, two up and two down.", "This is the lowest state found from 14 collinear starts. The list's distances and energies, per Fe, are from rougher runs with fewer k-points, on the structure relaxed from parallel spins. With the full k-points, and relaxed only where that promised a gain, this state lies 4.0 meV per Fe below parallel spins. Relaxing this order promised next to no gain, so its structure is the one to which the parallel start relaxed. The list leaves out further states, from +30 up."]}}